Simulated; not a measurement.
{"formula": "GdPoAt", "space_group": "Pmmn", "property": "Bader charges", "method": {"name": "r²SCAN+rVV10, with Bader's analysis of the density", "program": "our DFT code", "known_error": "In our tests on over 100 crystals, our DFT code's and VASP's mean charges of an element differed by 0.01 e in the median, and by about 0.3 e at most, in perchlorates, where our DFT code's match a calculation with all the electrons."}, "notes": ["A Bader charge is not an oxidation state: in a salt it's usually smaller, and in an alloy it also counts how the atoms share the space.", "Our own script averages the atoms' charges, and gives any maximum of the density on a bond between two like atoms of a non-metal or metalloid to those atoms.", "The values leave out spin–orbit coupling.", "The remaining notes are on the crystal's structure and ground state.", "Nearly all the compounds of At and Po from which the hull is built are copies of like elements' compounds, so a missing competing phase is likelier than usual.", "Spin–orbit coupling, left out unless a result names it, is strong in At. In our r²SCAN tests it raised four astatides' formation energies by 0.2 eV per At atom, lowered KAtF₄'s by as much, and narrowed the astatides' gaps by up to 0.9 eV.", "The ground state's band edges weren't searched for again with spin–orbit coupling, so its gap with that may be too wide. The ground state's two gaps alone don't show whether spin–orbit coupling has inverted the bands.", "Without spin–orbit coupling, the gap in r²SCAN+rVV10 of a compound of Pb, Bi or Po can be far wider than the real one, as it is in PbTe and Bi₂Te₃.", "With spin–orbit coupling a gap in r²SCAN+rVV10 is usually too narrow, unless the bands are inverted, so it needn't be nearer the real one than the gap without.", "r²SCAN+rVV10 can choose the wrong magnetic order, or give one to a crystal that really has none."], "caution": "The crystal's structure or ground state is in some doubt; see the notes after the results.", "structure": {"origin_choice": 2, "cell": {"a": 4.435, "b": 6.303, "c": 8.859}, "sites": [["Gd", "2a", 0.25, 0.25, 0.1311], ["Po", "2b", 0.25, 0.75, 0.1269], ["At", "2b", 0.25, 0.75, 0.6157]], "relaxed_in": "r²SCAN+rVV10", "starting_structure": "a guess, made by putting other elements into another crystal's structure, with its cell estimated from like compounds, by learned potentials and a fit to DFT's volumes"}, "values": {"mean_charges_e": {"Gd": 1.72, "Po": -1.11, "At": -0.61}, "mean_basin_volumes_Å3": {"Gd": 19.4, "Po": 49.6, "At": 54.4}}, "ground_state": {"method": "r²SCAN+rVV10", "program": "our DFT code", "energy_above_hull_meV_per_atom": 5, "magnetic_order": "antiferromagnetic"}, "notes_on_the_results": {"notes": ["The remaining notes are on the crystal's structure and ground state.", "The crystal's relaxation moved far from the starting structure."]}, "run_times": {"this_property": ["Our DFT code, r²SCAN+rVV10 single point with Bader charges (12 atoms, 72 k-points, spin-polarised): 84 s on 16 vCPUs (Intel Xeon)."]}}